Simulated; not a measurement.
{"formula": "Tl2HgSnSe4", "space_group": "I-42m", "property": "infrared spectrum", "method": {"name": "r²SCAN+rVV10, from the harmonic vibrations at Γ and the Born charges, with the response to a field in r²SCAN", "program": "dft", "known_error": "In our tests of r²SCAN on 200 measured infrared and Raman lines of 41 crystals, half of the frequencies were within 1.6% and nine in ten within 7%, soft ones worst, but no intensity was compared with a measurement."}, "notes": ["By symmetry, the optical modes are 2A1 + B1, seen in Raman spectra alone; 4B2 + 6E, seen in both Raman and infrared spectra; and 2A2, seen in neither.", "Only a few kinds of bond are examined in naming a mode's motion, so it may also stretch others.", "The lines are at their harmonic, transverse frequencies. Stability away from Γ wasn't calculated. Intensities are areas, averaged over directions and for a mole of the formula as it's written. A relative one has the largest as 100, and is null where symmetry forbids the line. Brackets give the direction of the field that is absorbed. Only the main shares of the kinetic energy are given.", "The values leave out spin–orbit coupling.", "The remaining notes are on the crystal's structure and ground state.", "Without spin–orbit coupling, a narrow gap in r²SCAN+rVV10 of a compound of Sb, Te, Hg or Tl can be too wide as well as too narrow."], "values": {"infrared_active_lines": 10, "strongest_line_cm-1": 140, "its_intensity_km_per_mol": 421, "total_intensity_km_per_mol": 1495, "highest_polar_longitudinal_frequency_cm-1": 248, "lines": [{"frequency_cm-1": 25, "symmetry": "B2 (∥ c)", "relative_intensity": 13, "raman_active": true, "kinetic_energy": "Tl 61%, Se 18%"}, {"frequency_cm-1": 28, "symmetry": "E (⊥ c)", "relative_intensity": 2, "raman_active": true, "kinetic_energy": "Tl 89%"}, {"frequency_cm-1": 30, "symmetry": "E (⊥ c)", "relative_intensity": 0, "raman_active": true, "kinetic_energy": "Hg 66%, Tl 16%"}, {"frequency_cm-1": 38, "symmetry": "A2", "relative_intensity": null, "raman_active": false, "kinetic_energy": "Tl 52%, Se 48%"}, {"frequency_cm-1": 54, "symmetry": "E (⊥ c)", "relative_intensity": 45, "raman_active": true, "kinetic_energy": "Tl 52%, Se 26%, Sn 21%"}, {"frequency_cm-1": 84, "symmetry": "A2", "relative_intensity": null, "raman_active": false, "kinetic_energy": "Se 52%, Tl 48%"}, {"frequency_cm-1": 96, "symmetry": "E (⊥ c)", "relative_intensity": 74, "raman_active": true, "kinetic_energy": "Se 83%"}, {"frequency_cm-1": 98, "symmetry": "B2 (∥ c)", "relative_intensity": 9, "raman_active": true, "kinetic_energy": "Hg 47%, Se 32%, Sn 21%"}, {"frequency_cm-1": 98, "symmetry": "B1", "relative_intensity": null, "raman_active": true, "kinetic_energy": "Se 100%"}, {"frequency_cm-1": 114, "symmetry": "E (⊥ c)", "relative_intensity": 13, "raman_active": true, "kinetic_energy": "Se 88%", "motion": "stretches Hg–Se"}, {"frequency_cm-1": 140, "symmetry": "B2 (∥ c)", "relative_intensity": 100, "raman_active": true, "kinetic_energy": "Se 66%, Hg 18%, Sn 16%", "motion": "stretches Hg–Se"}, {"frequency_cm-1": 142, "symmetry": "A1", "relative_intensity": null, "raman_active": true, "kinetic_energy": "Se 100%", "motion": "stretches Hg–Se"}, {"frequency_cm-1": 187, "symmetry": "A1", "relative_intensity": null, "raman_active": true, "kinetic_energy": "Se 100%", "motion": "stretches Sn–Se"}, {"frequency_cm-1": 221, "symmetry": "E (⊥ c)", "relative_intensity": 59, "raman_active": true, "kinetic_energy": "Se 56%, Sn 43%", "motion": "stretches Sn–Se"}, {"frequency_cm-1": 237, "symmetry": "B2 (∥ c)", "relative_intensity": 41, "raman_active": true, "kinetic_energy": "Se 54%, Sn 43%", "motion": "stretches Sn–Se"}]}, "structure": {"cell": {"a": 8.029, "c": 6.931}, "sites": [["Tl", "4c", 0, 0.5, 0], ["Hg", "2a", 0, 0, 0], ["Sn", "2b", 0, 0, 0.5], ["Se", "8i", 0.1749, 0.1749, 0.2681]], "relaxed_in": "r²SCAN+rVV10", "starting_structure": "a calculated one from the Materials Project"}, "ground_state": {"method": "r²SCAN+rVV10", "program": "dft", "energy_above_hull_meV_per_atom": 0, "magnetic_order": "none"}, "notes_on_the_results": {"notes": ["The Born charges, as means over directions and each element's atoms, are 2.34 for Tl, 2.58 for Hg, 2.99 for Sn and −2.56 for Se. A line's dipole needn't follow from the mean Born charges, since their principal values run from 2.04 to 3.67 for Hg and from 2.40 to 4.18 for Sn."]}, "run_times": {"this_property": ["r²SCAN+rVV10 finite-difference Γ-point phonons with their ground state, 2 runs (8 atoms): 47 s (5×5×5 k-mesh) and 1.9 min (360 k-points) on 16 vCPUs (AMD EPYC).", "r²SCAN DFPT permittivity and Born charges with their ground state (8 atoms, 5×5×5 k-mesh, 7×7×7 k-mesh for the density and further k-points of its own for the field's response): 2.6 min on 4 vCPUs (Intel Xeon 6975P-C).", "Together these used 53 vCPU-minutes."]}}